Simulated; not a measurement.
{"formula": "WO(P2O7)", "space_group": "C2/m", "property": "quasiparticle band gap", "method": {"name": "G₀W₀ from r²SCAN, without phonons or spin–orbit coupling, but for the values that name the coupling", "program": "dft", "known_error": "In our tests on 47 oxides of early transition metals, G₀W₀ from r²SCAN was nearly always too wide: by 0.3 eV on average against ten band gaps, and by 1.2 against 37 edges of absorption. With Ti, V or Cr that is probably partly because our basis is incomplete."}, "notes": ["For the gap with spin–orbit coupling, each band edge is moved as the coupling moves it in r²SCAN.", "Excitons absorb light below this gap: by some tens of meV in a covalent semiconductor, by up to several tenths of an eV in an oxide, and by 1 to 4 eV where molecular ions or separate groups, such as NO₂⁻ or VO₄³⁻, hold them.", "The DFT code gives the quasiparticle levels, and our own scripts extrapolate them in plane waves and k-points and interpolate them onto a denser mesh of k-points.", "Coordinates of k are in the reciprocal axes of the conventional cell."], "caution": "Some of these results are doubtful; see the notes after them.", "values": {"band_gap_eV": 4.78, "gap_type": "indirect, but nearly direct", "valence_top_at": "zone-boundary point k = (0, 0, 0.5)", "conduction_bottom_at": "zone-boundary point k = (1, 0, 0)", "least_direct_gap_eV": 4.79, "least_direct_gap_at": "zone-boundary point k = (1, 0, 0)", "numerical_error_eV": 0.07, "quasiparticle_weight_at_valence_top": 0.77, "quasiparticle_weight_at_conduction_bottom": 0.8, "gap_between_the_same_states_in_r²SCAN_eV": 2.53, "gap_between_the_same_states_with_bare_exchange_eV": 13.0, "band_gap_with_spin_orbit_eV": 4.76, "least_direct_gap_with_spin_orbit_eV": 4.78}, "structure": {"cell": {"a": 15.392, "b": 5.148, "c": 6.901, "beta": 102.55}, "sites": [["W", "4i", 0.0996, 0, 0.2943], ["P", "4i", 0.3365, 0, 0.9531], ["P", "4i", 0.3406, 0, 0.3866], ["O", "4i", 0.0126, 0, 0.7554], ["O", "4i", 0.2424, 0, 0.3611], ["O", "4i", 0.24, 0, 0.8814], ["O", "4i", 0.3733, 0, 0.1872], ["O", "8j", 0.112, 0.2648, 0.1089], ["O", "8j", 0.1142, 0.2621, 0.5012]], "relaxed_in": "r²SCAN+rVV10", "starting_structure": "a calculated one from the Materials Project"}, "ground_state": {"method": "r²SCAN+rVV10", "program": "dft", "energy_above_hull_meV_per_atom": 0, "band_gap_eV": 2.53, "band_gap_with_spin_orbit_eV": 2.52, "magnetic_order": "none"}, "notes_on_the_results": {"notes": ["G₀W₀ starts from r²SCAN without rVV10, whose gap on this structure is 2.53 eV.", "Other k-points, in another valley or along a flat band, lie so near an edge in energy that whether the gap is direct is too close to tell. Taken at face value, the valence band is about as high at Γ as at the zone-boundary point k = (0, 0, 0.5), and the conduction band is 0.03 eV higher at Γ than at the zone-boundary point k = (1, 0, 0).", "In r²SCAN+rVV10 the valence-band top is at the zone-boundary point k = (1, 0, 0), where G₀W₀'s band is too near its own top to tell which is higher.", "On 25 k-points, with the screening and the empty bands cut off at 100 eV, G₀W₀'s gap is an unconverged 4.58 eV. Extrapolating the mesh, from 12 and 25 points, changes that by 0.00 eV. Extrapolating the basis, by runs with harder PAW files and cutoffs of up to 260 eV on a coarser mesh, and by a remainder that is fitted to higher cutoffs in small cells, changes it by +0.20 eV. An edge lies between the mesh's points, where the correction is interpolated. The numerical error is about ±0.07 eV, mostly from the basis.", "Spin–orbit coupling changes r²SCAN's gap by under 0.02 eV."]}, "run_times": {"this_property": ["G₀W₀@r²SCAN quasiparticle energies with their ground state, 3 runs (22 atoms): from 16 s (4 k-points, 678 bands, 100 eV screening cutoff) to 48 s (12 k-points, 678 bands, 100 eV screening cutoff) on 4 vCPUs (AMD EPYC), summing to 1.8 min.", "G₀W₀@r²SCAN quasiparticle energies with their ground state, 2 runs (22 atoms): 20 s (25 k-points, 678 bands, 100 eV screening cutoff) and 20 s (4 k-points, 1,370 bands, 165 eV screening cutoff) on 16 vCPUs (AMD EPYC).", "G₀W₀@r²SCAN quasiparticle energies with their ground state (22 atoms, 4 k-points, 2,626 bands, 260 eV screening cutoff): 53 s on 60 vCPUs (Intel Xeon).", "r²SCAN+rVV10 single point with band energies (22 atoms, 48 k-points, bands at 12 k-points): 6 s on 16 vCPUs (AMD EPYC).", "r²SCAN single point (22 atoms, 48 k-points): 15 s on 4 vCPUs (AMD EPYC).", "r²SCAN single point (22 atoms, 144 k-points): 9 s on 16 vCPUs (AMD EPYC).", "r²SCAN single point with band energies, 2 runs (22 atoms, 48 k-points): 7 s (bands at 38 k-points) and 10 s (bands at 78 k-points) on 16 vCPUs (AMD EPYC).", "r²SCAN+SOC single point with band energies (22 atoms, 48 k-points, with a search for the band edges over many further k-points): 19 s on 16 vCPUs (AMD EPYC).", "Together these used 85 vCPU-minutes."]}}